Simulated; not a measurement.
{"formula": "Cs3Sc3PaSe8", "space_group": "R-3m", "property": "band gap", "method": {"name": "HSE06, without phonons or spin–orbit coupling", "program": "dft", "known_error": "We have no test on such magnets, and in our tests on four magnetic dioxides of actinides HSE06 missed the measured gap by 0.3 eV on average."}, "notes": ["Whether the gap is direct is judged in the zone of the magnetic cell, which is twice as large as the crystal's primitive cell and folds its bands.", "HSE06 with spin–orbit coupling isn't set up here for magnets.", "Spin–orbit coupling, which is left out, splits a partly filled f shell, and may change this gap markedly.", "The remaining notes are on the crystal's structure and ground state.", "Few compounds of Pa have been made, so a missing competing phase is likelier than usual.", "A partly filled 5f shell has several states in r²SCAN, and a calculation can end in one that is up to 0.1 eV per atom above the lowest, with another gap and another ranking of the magnetic orders.", "r²SCAN puts the filled 5f levels of protactinium too high and the empty ones too low, so the real gap may be much wider than r²SCAN's.", "The ground state's band edges weren't searched for again with spin–orbit coupling, so its gap with that may be too wide. The ground state's two gaps alone don't show whether spin–orbit coupling has inverted the bands.", "r²SCAN+rVV10 can choose the wrong magnetic order, or give one to a crystal that really has none."], "caution": "The crystal's structure or ground state is in some doubt; see the notes after the results.", "values": {"band_gap_eV": 1.64, "gap_type": "direct", "least_direct_gap_eV": 1.64, "band_gap_with_spin_orbit_eV": null}, "structure": {"cell": {"a": 8.029, "c": 25.11}, "sites": [["Cs", "9d", 0.5, 0, 0.5], ["Sc", "9e", 0.5, 0, 0], ["Pa", "3a", 0, 0, 0], ["Se", "6c", 0, 0, 0.2748], ["Se", "18h", 0.1598, 0.8402, 0.6058]], "relaxed_in": "r²SCAN+rVV10", "starting_structure": "a calculated one from the Alexandria database"}, "ground_state": {"method": "r²SCAN+rVV10", "program": "dft", "energy_above_hull_meV_per_atom": 4, "band_gap_eV": 0.28, "band_gap_with_spin_orbit_eV": 0.15, "magnetic_order": "antiferromagnetic", "kind_of_order_is_decided_in_this_method": false}, "notes_on_the_results": {"notes": ["The remaining notes are on the crystal's structure and ground state.", "The ground state's moments on protactinium are the spins alone, without the orbital moments that spin–orbit coupling brings. The real moments on protactinium, and their order, may be quite different, or they may vanish.", "The magnetic order is undecided, since the lowest states are too close to rank with confidence. The spins lie 8.0 Å or more apart and hardly couple, so they would be paramagnetic at all but the lowest temperatures."]}, "run_times": {"this_property": ["HSE06 single point with band energies, 2 runs (30 atoms, 9 k-points, bands at 6 k-points, spin-polarised): 18 to 22 min each on 32 vCPUs (Intel Xeon).", "PBEsol+U single point, 2 runs (30 atoms, 4 k-points, spin-polarised): 58 s to 2.5 min each on 4 vCPUs (Intel Xeon).", "PBEsol+U single point (30 atoms, 4 k-points, spin-polarised): 2.5 min on 16 vCPUs (Intel Xeon).", "PBEsol+U search for the lowest filling of the orbitals (30 atoms, 4 k-points, spin-polarised, light settings): 2.5 min on 4 vCPUs (Intel Xeon).", "Together these used 22 vCPU-hours."]}}